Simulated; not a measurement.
{"formula": "CoC2O4·2H2O", "space_group": "C2/c", "property": "surface energy and band edges", "of": {"face": "(2 0 -1)", "terminations": ["2 H, with O at 0.36 Å beneath it as cut", "CoC2O4, with 2 H at 0.32 Å beneath it as cut"]}, "method": {"name": "r²SCAN+U+rVV10 (U = 2.3 eV on Co) on a slab, with HSE06 for the band edges that are marked so", "program": "dft", "known_error": "Magnets with a gap are untested, and on ten faces of other crystals ionisation energies were on average 0.8 eV too low in r²SCAN and 0.4 eV off in HSE06, and up to 1.7 and 1.1 too low. No slab in those tests had a U."}, "notes": ["The slab was started in the crystal's magnetic order, and no other was tried at the face.", "Layers, chains or molecules can stay where the learned potential left them, with forces under the limit, so the outer atoms' moves are unsure.", "The moments are sizes, for each element's outermost atoms, however deep those lie. Each is within a sphere whose radius is about 0.4 of its atom's shortest bond, so a change in that bond at the face changes the value by that alone.", "The cut breaks 2.4 Co–O (2.08 Å) bonds per nm², besides 4.7 H···O (1.78 to 1.80 Å) hydrogen bonds, for the two new faces together.", "The slab's two sides differ, so its energy and stress are their means, and any pair of numbers is in the order of the terminations.", "The slab is bare and stoichiometric. A learned potential (PET-OMat) chose its cut and starting positions, from which r²SCAN+U+rVV10 relaxed it, with its middle held. A reconstruction may have been missed.", "The remaining notes are on the crystal's structure and ground state.", "In our tests on oxides, the gap in r²SCAN with a U missed measured ones by 0.5 eV on average, and was about as often too wide as too narrow.", "r²SCAN+U+rVV10 can choose the wrong magnetic order, or give one to a crystal that really has none."], "caution": "Some of these results are doubtful; see the notes after them.", "values": {"mean_surface_energy_J_per_m2": 0.37, "ionisation_energy_eV": [5.61, 5.97], "electron_affinity_eV": [2.57, 2.94], "ionisation_energy_hse06_eV": [6.13, 6.48], "electron_affinity_hse06_eV": [2.06, 2.41], "mean_tensile_surface_stress_averaged_over_directions_N_per_m": 0.6, "outer_atoms_move_out_from_slab_middle_A": [{"H": {"least": -0.72, "greatest": 0.04}}, {"O": {"least": 0.07, "greatest": 0.21}, "Co": -0.09, "C": 0.14}], "moment_within_spheres_of_topmost_atoms_μB": [{"Co": 2.63}, {"Co": 2.6}], "their_moment_within_spheres_in_the_crystal_μB": [{"Co": 2.64}, {"Co": 2.64}]}, "structure": {"cell": {"a": 11.061, "b": 5.441, "c": 9.382, "beta": 124.47}, "sites": [["Co", "4e", 0, 0.0605, 0.25], ["H", "8f", 0.1681, 0.1531, 0.1434], ["H", "8f", 0.2307, 0.3784, 0.6522], ["C", "8f", 0.0511, 0.4382, 0.8505], ["O", "8f", 0.0885, 0.3565, 0.4247], ["O", "8f", 0.0888, 0.2327, 0.9235], ["O", "8f", 0.1837, 0.0559, 0.2403]], "relaxed_in": "r²SCAN+U+rVV10 (U = 2.3 eV on Co)", "starting_structure": "a measured one from the Crystallography Open Database", "slab": {"atoms": 156, "thickness_A": 16.6, "surface_cell": {"a": 8.2, "b": 10.88, "gamma": 109.4}}}, "ground_state": {"method": "r²SCAN+U+rVV10", "program": "dft", "energy_above_hull_meV_per_atom": 41, "magnetic_order": "antiferromagnetic"}, "notes_on_the_results": {"notes": ["Relaxing moves H atoms by up to 1.9 Å, so the values are of a face that has rearranged, and may no longer end as it was cut.", "In HSE06 the crystal and the slab may have their open shells in different states, so its band edges are less sure.", "In the slab's middle, the orbitals that have a U started from the crystal's own filling. Near its faces they went on from a thinner slab's, which had started from that too. The free atoms were slightly shaken. Some or all of the outer Co ions ended in another filling than the crystal's. The outer ions' other fillings weren't searched, and one may lie lower.", "Another cut of this face gives 0.37 J/m², as the mean of its two sides.", "Another cut of this face gives 0.44 J/m².", "The remaining notes are on the crystal's structure and ground state.", "Its volume ends 6% smaller than in the measured structure from which it began. The calculation leaves out thermal and zero-point expansion."]}, "run_times": {"this_property": ["The learned potential PET-OMat, first guess at the structure, which DFT may not use (52 atoms): 16 s on 4 vCPUs (AMD EPYC).", "The learned potential PET-OMat, screening and relaxations of candidate slabs, 6 runs: from 6 s (at most 96 atoms) to 15 min (at most 200 atoms, 8 faces) on 16 vCPUs, summing to 27 min.", "r²SCAN+U+rVV10 relaxation in a fixed cell, 15 runs (spin-polarised): from 69 s (52 atoms, 24 k-points, 5 steps) to 39 min (104 atoms, 6 k-points, cell with vacuum, 7 steps) on 16 vCPUs, summing to 3.0 h.", "r²SCAN+U+rVV10 single point, 22 runs (spin-polarised): from 28 s (52 atoms, 24 k-points) to 24 min (156 atoms, 6 k-points, cell with vacuum) on 16 vCPUs, summing to 77 min.", "r²SCAN+U+rVV10 single point with band energies, 8 runs (spin-polarised): from 50 s (52 atoms, 20 k-points, bands at 1 k-point) to 17 min (260 atoms, 4 k-points, bands at 14 k-points, cell with vacuum) on 16 vCPUs (Intel Xeon), summing to 53 min.", "HSE06 single point with band energies (52 atoms, 12 k-points, bands at 1 k-point, spin-polarised): 1.9 min on 16 vCPUs (AMD EPYC).", "HSE06 single point, 5 runs (4 k-points, spin-polarised, cell with vacuum): from 7.8 min to 23 min (both of those: 104 atoms) on 16 vCPUs (Intel Xeon), summing to 71 min.", "Together these used 109 vCPU-hours.", "These runs were for 6 cuts of its faces together."]}}